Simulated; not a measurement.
{"formula": "Hf2Mo", "space_group": "I4/mmm", "property": "electric field gradients and quadrupole couplings", "method": {"name": "r²SCAN", "program": "dft", "known_error": "These runs use the DFT code's usual PAW data, as the ground state did."}, "notes": ["The gradients are for atoms at rest. Vzz is the tensor's principal value of largest size. A coupling is the size of eQVzz/h, for the isotope's tabulated quadrupole moment Q (Stone, IAEA, INDC(NDS)-0833, 2021).", "Spin–orbit coupling is left out, which can move the gradients at and beside Hf. In our tests it moved some heavy elements' by next to nothing, and Bi's in Bi₂Se₃ by over half.", "The gradients are those of the magnetic state, whose order, uneven filling of the orbitals or slight distortion can give a site a gradient or an asymmetry that the structure's symmetry forbids. Where it makes a site's atoms differ, the largest is given. An NQR line leaves out the hyperfine field of that order, which would split it."], "caution": "Some of these results are doubtful; see the notes after them.", "values": {"sites": {"Hf": {"Vzz_1e21_V_per_m2": 1.62, "asymmetry": 0.0, "Vzz_axis": "along c (towards a neighbouring Hf)", "isotope": "177Hf", "quadrupole_coupling_size_MHz": 132, "highest_NQR_line_MHz": 28.2}, "Mo": {"Vzz_1e21_V_per_m2": 5.23, "asymmetry": 0.0, "isotope": "95Mo", "quadrupole_coupling_size_MHz": 2.78, "highest_NQR_line_MHz": 0.834}}}, "structure": {"cell": {"a": 3.373, "c": 10.489}, "sites": [["Hf", "4e", 0, 0, 0.3534], ["Mo", "2a", 0, 0, 0]], "relaxed_in": "r²SCAN", "starting_structure": "a calculated one from the Alexandria database"}, "ground_state": {"method": "r²SCAN", "program": "dft", "energy_above_hull_meV_per_atom": 87, "magnetic_order": "ferrimagnetic", "kind_of_order_is_decided_in_this_method": false}, "notes_on_the_results": {"notes": ["At Mo, a coarser mesh of k-points may change the gradient by up to a quarter, or by 0.04 × 10²¹ V/m² where it is small.", "The remaining notes are on the crystal's structure and ground state.", "The magnetic order is undecided, since the lowest states are too close to rank with confidence. DFT often gives a metal weak moments that the real one lacks, so this one's may not be real."]}, "run_times": {"this_property": ["r²SCAN single point with electric field gradients (3 atoms, 18,432 k-points, spin-polarised): 2.1 min on 16 vCPUs (Intel Xeon).", "r²SCAN single point with electric field gradients on a coarser k-mesh as a check (3 atoms, 6,912 k-points, spin-polarised): 2.5 min on 4 vCPUs (Intel Xeon).", "Together these used 45 vCPU-minutes."]}}